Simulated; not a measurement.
{"formula": "VO(H2PO4)2", "space_group": "P4/ncc", "property": "refractive index and optical absorption", "method": {"name": "r²SCAN+U by independent particles, moved to HSE06's gap, without excitons, local fields, phonons or spin–orbit coupling", "program": "dft", "known_error": "We have no test on magnets, and in our tests on 54 other crystals with direct gaps over 1.2 eV, it missed the refractive index measured below the gap by 3% on average."}, "notes": ["In a magnet one shift for all transitions is crude, and those within an ion's own shell, which colour many such crystals, are missing.", "The onsets share the error of HSE06's gap. In our tests on seven magnetic oxides of Ti or V, HSE06's gap was 0.9 to 2.2 eV wider than the measured one.", "The remaining notes are on the crystal's structure and ground state.", "r²SCAN+U can choose the wrong magnetic order, or give one to a crystal that really has none.", "A U can give moments to a compound with one d electron that really has none, as it does the metal SrVO₃, and VO₂, whose ions really pair."], "caution": "Some of these results are doubtful; see the notes after them.", "values": {"refractive_index_at_long_wavelengths": 1.67, "electronic_permittivity": 2.77, "refractive_index_at_589_nm": 1.68, "refractive_index_at_589_nm_by_polarisation": {"across c": 1.64, "along c": 1.76}, "birefringence_at_long_wavelengths": 0.108, "birefringence_at_589_nm": 0.119, "abbe_number": 51, "onset_of_direct_absorption_at_1_per_μm_eV": 6.17, "onset_above_band_gap_eV": 2.04, "onset_of_direct_absorption_at_10_per_μm_eV": 6.26, "direct_absorption_at_589_nm_per_μm": 0, "efficiency_of_an_ideal_solar_cell_0.5_μm_thick_by_direct_absorption_percent": 0.0}, "structure": {"origin_choice": 2, "cell": {"a": 8.981, "c": 7.835}, "sites": [["V", "4c", 0.25, 0.25, 0.1985], ["H", "16g", 0.078, 0.7125, 0.0554], ["P", "8f", 0.5402, 0.4598, 0.25], ["O", "4c", 0.25, 0.25, 0.4931], ["O", "16g", 0.0731, 0.1239, 0.7424], ["O", "16g", 0.1141, 0.6138, 0.0874]], "relaxed_in": "r²SCAN+U (U = 1 eV on V)", "starting_structure": "a measured one from the Crystallography Open Database"}, "ground_state": {"method": "r²SCAN+U", "program": "dft", "energy_above_hull_meV_per_atom": 0, "magnetic_order": "antiferromagnetic", "kind_of_order_is_decided_in_this_method": false}, "notes_on_the_results": {"notes": ["Every transition is moved up by 1.68 eV, which makes the least direct gap 4.14 eV, as in HSE06. That is also its band gap, to within 0.02 eV.", "The transition across r²SCAN+U's least direct gap, at X, is forbidden or nearly so: its Kane energy 2|p|²/m is under 0.01 eV. The first transition at that point whose mean Kane energy is 1 eV or more lies 2.33 eV higher.", "Direct absorption that is under 1 per μm, but can still matter in a thick piece, begins at the least direct gap of 4.14 eV.", "Some polarisation reaches 1 per μm at 5.61 eV, but from 5.63 to 6.16 eV none does, and only at 6.19 eV do they all. By axis, it is first reached at 5.61 eV across c and 6.19 eV along c. In between, the strongest absorption falls back to 0.05 per μm, at 5.74 eV.", "Up to 11 eV, the mean ε₂, smoothed by 0.1 eV, has peaks of 2.5 at 6.4 eV, 2.5 at 7.3 eV and 2.6 at 8.3 eV.", "A weaker band lies below the main absorption, and the onset at 1 per μm may be either's.", "The remaining notes are on the crystal's structure and ground state.", "The magnetic order is undecided, since the lowest states are too close to rank with confidence."]}, "run_times": {"this_property": ["HSE06 single point with band energies (64 atoms, 3×3×3 k-mesh, bands at 6 k-points, spin-polarised): 2.1 min on 32 vCPUs (Intel Xeon).", "r²SCAN+U single point with independent-particle optics (64 atoms, 72 k-points, 36-point k-mesh for the optics, 336 bands, k·p interpolation between the k-points, spin-polarised): 2.3 min on 16 vCPUs (AMD EPYC).", "r²SCAN+U single point with independent-particle optics (64 atoms, 72 k-points, 1 k-point for the optics, 103 empty bands, spin-polarised): 2.4 min on 16 vCPUs (AMD EPYC).", "Together these used 2.4 vCPU-hours."]}}